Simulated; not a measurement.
{"formula": "Cu6ZnSi", "space_group": "P-6m2", "property": "orbital make-up of the electronic states", "method": {"name": "r²SCAN, with Löwdin's projections of the states", "program": "our DFT code", "known_error": "In our tests on 61 crystals, our DFT code and VASP agreed within 0.05 eV on a centre and 1 point on a share nine times in ten, but another choice of orbitals often changes a share by 10 to 60% of itself, and typically moves a centre by 0.1 eV, or by 0.3 for an early metal's d and 0.7 for a metal's p."}, "notes": ["Our DFT code projects the states on free atoms' orbitals, made orthogonal by Löwdin's method, and our own script averages over energy, so counts and shares are approximate.", "A shell's centre is the mean energy of the middle 80% of its filled states, over all its element's atoms, and its marks are the means around their 10% and 90% points. Its count includes its share of the bonds, so a formally empty shell has one too.", "In our tests against measurement (in arXiv:1505.05245 and arXiv:2007.11150), r²SCAN put the d states of Zn and Cd 1.6 to 3.2 eV too high.", "Energies are from the Fermi level, and states are counted down to −12 eV, or −17 for Zn 3d and Si 3p. A shell may have gaps between its marks, so its centre is a mean and needn't be a level. Weight in a distant band can pull a mark far out, and the centre too.", "Densities of states are of both spins, and are converged to about 5%, except beside narrow peaks and in dips. Those at the Fermi level are averaged over about 0.1 eV, so beside a steep edge they take in its tail."], "caution": "Some of these results are doubtful; see the notes after them.", "values": {"filled_shells": {"Cu 3d": {"electrons_per_atom": 9.8, "centre_eV": -3.5, "lower_mark_eV": -5.0, "upper_mark_eV": -2.3}, "Zn 3d": {"electrons_per_atom": 10.0, "centre_eV": -7.86, "lower_mark_eV": -8.0, "upper_mark_eV": -7.1}, "Si 3p": {"electrons_per_atom": 3.5, "centre_eV": -4.53, "lower_mark_eV": -7.8, "upper_mark_eV": -0.8}}, "states_at_the_fermi_level_per_eV_per_atom": 0.29, "mean_states_per_eV_per_atom_in_ranges_from_the_fermi_level": {"−1.5 to 0 eV": 0.33, "−0.3 to 0 eV": 0.29, "0 to 0.3 eV": 0.29, "0 to 1.5 eV": 0.24}, "shares_at_the_fermi_level_percent": {"Cu 3d": 25, "Si 3p": 17, "the rest": 58}, "states_at_the_fermi_level_per_eV_per_atom_of_its_element": {"Cu 3d": 0.097, "Zn 3d": 0.006, "Si 3p": 0.38}}, "structure": {"cell": {"a": 5.107, "c": 4.151}, "sites": [["Cu", "3j", 0.4985, 0.5015, 0], ["Cu", "3k", 0.8323, 0.1677, 0.5], ["Zn", "1a", 0, 0, 0], ["Si", "1d", "1/3", "2/3", 0.5]], "relaxed_in": "r²SCAN", "starting_structure": "a calculated one from the Alexandria database"}, "ground_state": {"method": "r²SCAN", "program": "our DFT code", "energy_above_hull_meV_per_atom": 11, "magnetic_order": "none"}, "notes_on_the_results": {"notes": ["Within 1.5 eV of the Fermi level the density of states, per eV and atom and averaged over about 0.1 eV, is highest (0.42) at −1.25 eV. Within 1.5 eV of the Fermi level it is lowest (0.20) at +1.30 eV.", "The rest of the states lies in shells that aren't named, such as most elements' outer s, or in no orbital, as between the atoms. At the Fermi level it is so large that the named shells are a poor description. Most metals' empty p shells aren't projected on, so their neighbours' counts and shares take in part of that weight."]}, "run_times": {"this_property": ["Our DFT code, r²SCAN single point with density of states (8 atoms, 576 k-points, 3,600-point k-mesh for the density of states): 70 s on 4 vCPUs (AMD EPYC)."]}}